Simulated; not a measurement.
{"title": "Ligand's swap with surface hydrogen, on Si(100)-(2×1), with one H on each dimer atom: W(NtBu)₂(NMe₂)₂ swaps NMe₂ for the hydrogen of Si–H", "sort": "ligand's swap with surface hydrogen", "process": "Steps of this sort occur in area-selective deposition. These molecules and this surface are one of many combinations that were calculated for comparison, and need not be a working process.", "equation": "Si–H* + W(NtBu)₂(NMe₂)₂ → Si–NMe₂* + WH(NtBu)₂(NMe₂)", "notation": "A star marks what is bound to the surface. NtBu is tert-butylimido and NMe₂ is dimethylamido.", "surface": "Si(100)-(2×1), with one H on each dimer atom", "molecules": ["W(NtBu)₂(NMe₂)₂, bis(tert-butylimido)bis(dimethylamido)tungsten (BTBMW)"], "method": {"slab": "The slab was cut from the bulk crystal, with 7 atomic layers and an H-capped back. The lowest 2 layers and their H are held. The cell has r²SCAN+rVV10's own lattice constants. This is the flat monohydride, whereas a wafer that was last cleaned in HF is rougher and richer in H. For this record DFT relaxed all but the 32 held atoms of the slab's 80 (Si₅₆H₂₄), in a periodic cell of 10.87 by 10.87 Å at 90° (1.18 nm²) that is 32.5 Å high. Any DFT that went into making the slab beforehand, as for its lattice constants, was done in our DFT code, another plane-wave PAW code.", "dft": "Plane-wave PAW DFT in VASP 6.6.1, with a cutoff of 500 eV, a 2×2 mesh of k-points shifted from Γ by 0.5 and 0.5 of a step, Gaussian smearing of 0.01 eV and a dipole correction. Each gas is one molecule in a box, at the same cutoff. The PAW datasets are VASP's C_GW_new, H_GW, N_GW_new, Si and W_sv_GW, whose projectors are applied in real space on slabs. Structures were converged on r²SCAN+rVV10's own forces, to 0.03 eV/Å unless a doubt says otherwise, by our optimiser, in which a learned potential only chooses the next point. Each energy is then a single point from a fresh start, with its total moment held at a whole number. Where a closed shell on a slab had orbitals that polarise easily, or a narrow gap, a start with opposed moments was tried too, and a triplet if that won, if the gap was narrow or, in r²SCAN+rVV10, if one atom had filled and empty levels close together. A molecule with a small gap was tried at other total moments. Other methods began from r²SCAN+rVV10's moments, and on a slab kept an open shell's total. The lowest state is given, and that search can miss a lower one. The values in HSE06-D3(BJ), rev-vdW-DF2 and RPBE are such single points on r²SCAN+rVV10's structures, and not those methods' own minima or saddles. RPBE has no dispersion term, so can put a state that dispersion binds, as it does a large adsorbed molecule, far too high. The values on a finer k-mesh are single points on the same structures. Short launches in RPBE start each run, seed its spins, and print the charges of r²SCAN+rVV10's orbitals, which they then hold still. Their energies and forces, of which VASP can warn, aren't used.", "search": "Paths were searched with the potential PET-MAD (PET-MAD-S 1.6, learned from r²SCAN without spin), with D3(BJ) added. From 2 choices of reacting atoms it relaxed 273 poses with the bonds half made, tried to climb from 35 of them to saddles, and drove the bonds from 20 other starts, and found 14 paths, repeats included. A second learned potential made 160 further searches for saddles and relaxed 200 poses of the adsorbed gas. 4 of the lowest paths were then tried in DFT. The record gives one that runs downhill from the gas if there is one, and otherwise the lowest, preferring those without side reactions. Each saddle has a negative curvature in DFT, and was followed down on both sides. A lower path, or another reaction altogether, may exist. Any barrier between the gas and the path's start wasn't searched for in DFT.", "clusters": "A value “on a cluster” is the slab's in HSE06-D3(BJ), plus the named method's less HSE06-D3(BJ)'s on C12H40N4Si4W, which is cut from each structure around the reacting atoms, with H on its 8 cut bonds. A gas is its own cluster. Those runs are PySCF's, all-electron and scalar-relativistic (X2C), with density fitting and no counterpoise correction. The functionals are in x2c-TZVPPall with added diffuse functions, and the VV10 and rVV10 terms are evaluated on densities that were converged without them. Whatever the cluster leaves out, such as most of a molecule's binding by dispersion, stays the hybrid's. As a test of the cut, the change from r²SCAN+rVV10 to HSE06-D3(BJ) in the barrier differs by 0.06 eV between cluster and slab, or 7% of that value. In six other cases, ωB97M-V's values on a cluster lay a mean 0.07 eV (6%) from its values on the whole slab in our DFT code, mostly binding more, and 0.19 eV (25%) for one adsorption.", "zero_point_terms": "They are harmonic, from the vibrations of 19 atoms at and around the reacting bonds, with all the others held. Each is for r²SCAN+rVV10's own states, and needn't suit a method whose value is between others. None is given for a value whose free molecule isn't wholly among those atoms. DFT's are from central differences of 0.03 Å, which soften the turning of an X–H, so that a free H₂'s or HF's reads up to about 200i cm⁻¹. "}, "known_errors": ["This sort of step hasn't been checked against measurements. Where 17 of our saddles' energies from the gas were set against experiments, mostly for small molecules on silicon and metals, r²SCAN+rVV10 was off by 0.38 eV on average (70% of their mean size), and too low in 16. On the same structures the error was 0.30 eV (55%) in rev-vdW-DF2, 0.28 eV (51%) in RPBE. These checks, and any counts of repeated searches, are from calculations in our DFT code, another code. On our DFT code's structures for 81 cases, VASP's barriers and energies differed from that code's by a mean 0.016 eV in r²SCAN+rVV10 (1.4% of their mean size), by 0.009 eV or less in HSE06-D3(BJ) and RPBE (under 1%), and by 0.031 eV in rev-vdW-DF2 (3%). In the 38 quickest of 64 cases that were repeated whole, r²SCAN+rVV10's values differed by a median 0.013 eV (1%). But three of those searches ended with another path or site, and had values up to fourfold, or 1.5 eV, apart.", "In 97 random steps of this kind, searched with one potential, a second search with twice the tries found a path more than 0.1 eV lower, or one with no barrier, in 16, where barriers averaged 0.9 eV. Three slower ones hadn't ended, and neither search can find a mechanism that wasn't among its routes.", "In our DFT code, a finer k-mesh moved barriers and reaction energies by under 0.01 eV on average (under 1%), and by 0.17 eV at most.", "Energies are electronic ones, extrapolated to no smearing, with no zero-point, thermal or entropy terms and no spin–orbit coupling. They hold for this slab and coverage, and the slab's size wasn't varied for this case."], "reacting_bonds": {"site_and_mechanism": "at a SiH bonded to three Si", "bonds_to_form": ["Si55–N111", "W81–H79"], "bonds_to_break": ["Si55–H79"], "bonds_free_to_break_or_stay": ["W81–N111"]}, "outcome": "One saddle was found on the path.", "values": [{"quantity": "barrier", "definition": "The energy of the saddle less that of the adsorbed complex. The path itself starts 0.16 eV above the latter, and no barrier between those two was calculated.", "eV": {"r²SCAN+rVV10": 0.98, "HSE06-D3(BJ)": 0.94, "rev-vdW-DF2": 0.91, "RPBE": 1.42, "ωB97M-V on a cluster": 0.95, "r²SCAN+rVV10 on a finer k-mesh": 0.98}, "agreement": "The slab's 3 methods with dispersion span 0.07 eV, or 7% of r²SCAN+rVV10's value.", "zero_point_term_to_add_eV": {"r²SCAN+rVV10": 0.0}}, {"quantity": "saddle's energy from the gas", "definition": "The energy of the saddle less that of the reactants apart. It's negative where the saddle lies below the gas's level.", "eV": {"r²SCAN+rVV10": 0.22, "HSE06-D3(BJ)": 0.01, "rev-vdW-DF2": 0.16, "RPBE": 2.06, "ωB97M-V on a cluster": 0.06, "r²SCAN+rVV10 on a finer k-mesh": 0.22}, "agreement": "The slab's 3 methods with dispersion agree on the sign, and span 0.21 eV, or 95% of r²SCAN+rVV10's value. RPBE, without dispersion, has the same sign as r²SCAN+rVV10."}, {"quantity": "reverse barrier", "definition": "The energy of the saddle less that of the path's end.", "eV": {"r²SCAN+rVV10": 0.7, "HSE06-D3(BJ)": 0.72, "rev-vdW-DF2": 0.65, "RPBE": 0.3, "ωB97M-V on a cluster": 0.86, "r²SCAN+rVV10 on a finer k-mesh": 0.7}, "agreement": "The slab's 3 methods with dispersion span 0.07 eV, or 10% of r²SCAN+rVV10's value.", "zero_point_term_to_add_eV": {"r²SCAN+rVV10": -0.05}}, {"quantity": "largest rise", "definition": "Each method's own largest rise from one state to a later one, between the reactants and the products, among the states that it calculated. In r²SCAN+rVV10 it's from the adsorbed complex to the saddle.", "eV": {"r²SCAN+rVV10": 0.98, "HSE06-D3(BJ)": 1.0, "rev-vdW-DF2": 0.91, "RPBE": 2.06, "ωB97M-V on a cluster": 0.95, "r²SCAN+rVV10 on a finer k-mesh": 0.98}, "agreement": "The slab's 3 methods with dispersion span 0.09 eV, or 9% of r²SCAN+rVV10's value.", "zero_point_term_to_add_eV": {"r²SCAN+rVV10": 0.0}}, {"quantity": "adsorption energy", "definition": "The energy of the adsorbed complex less that of the reactants apart. It's negative where the gas binds, before it reacts. Only places near the reacting sites were searched.", "eV": {"r²SCAN+rVV10": -0.76, "HSE06-D3(BJ)": -0.94, "rev-vdW-DF2": -0.75, "RPBE": 0.64, "ωB97M-V on a cluster": -0.89, "r²SCAN+rVV10 on a finer k-mesh": -0.76}, "agreement": "The slab's 3 methods with dispersion agree on the sign, and span 0.19 eV, or 25% of r²SCAN+rVV10's value. RPBE, without dispersion, has the opposite sign to r²SCAN+rVV10."}, {"quantity": "reaction energy", "definition": "The energy of the products apart less that of the reactants apart. It's negative where the step releases energy. The surface after was relaxed from this path's end, and may not be in its lowest form.", "eV": {"r²SCAN+rVV10": 0.15, "HSE06-D3(BJ)": 0.06, "rev-vdW-DF2": 0.12, "RPBE": 0.36, "ωB97M-V on a cluster": -0.04, "r²SCAN+rVV10 on a finer k-mesh": 0.15}, "agreement": "The slab's 3 methods with dispersion agree on the sign, and span 0.09 eV, or 60% of r²SCAN+rVV10's value. RPBE, without dispersion, has the same sign as r²SCAN+rVV10. ωB97M-V on a cluster has the opposite sign to r²SCAN+rVV10."}, {"quantity": "reaction energy before anything leaves", "definition": "The energy of the path's end less that of the reactants apart.", "eV": {"r²SCAN+rVV10": -0.48, "HSE06-D3(BJ)": -0.71, "rev-vdW-DF2": -0.49, "RPBE": 1.76, "ωB97M-V on a cluster": -0.8, "r²SCAN+rVV10 on a finer k-mesh": -0.48}, "agreement": "The slab's 3 methods with dispersion agree on the sign, and span 0.23 eV, or 48% of r²SCAN+rVV10's value. RPBE, without dispersion, has the opposite sign to r²SCAN+rVV10."}, {"quantity": "desorption energy of what leaves", "definition": "The energy of the products apart less that of the path's end. It includes the surface's relaxation afterwards, and no barrier to it was searched for.", "eV": {"r²SCAN+rVV10": 0.63, "HSE06-D3(BJ)": 0.77, "rev-vdW-DF2": 0.6, "RPBE": -1.4, "ωB97M-V on a cluster": 0.77, "r²SCAN+rVV10 on a finer k-mesh": 0.63}, "agreement": "The slab's 3 methods with dispersion agree on the sign, and span 0.17 eV, or 27% of r²SCAN+rVV10's value. RPBE, without dispersion, has the opposite sign to r²SCAN+rVV10."}], "rate_constants": {"about": "log₁₀ of rates in s⁻¹ over one saddle at one site, by harmonic transition-state theory. Each takes its method's energies, and r²SCAN+rVV10's quantum vibrations of the atoms that the zero-point terms cover, with those under 50 cm⁻¹ raised to that. The spread is that of the methods with dispersion. It isn't the whole error, since tunnelling, other paths, anharmonic motion and the other atoms' entropy are left out. None is given where a barrier is too low for the theory, or from a molecule that the method binds by under 3kT. They haven't been checked against measurements, and aren't rates of growth or etching.", "tables": [{"of": "From the adsorbed complex over the saddle. The molecule can desorb instead, so this doesn't rank gases by how readily they react.", "rates": [{"celsius": 100, "log10_per_second": {"r²SCAN+rVV10": -1.1, "HSE06-D3(BJ)": -0.6, "rev-vdW-DF2": -0.2, "RPBE": null, "ωB97M-V on a cluster": -0.7}, "spread_in_decades": 0.9}, {"celsius": 200, "log10_per_second": {"r²SCAN+rVV10": 1.6, "HSE06-D3(BJ)": 2.0, "rev-vdW-DF2": 2.4, "RPBE": null, "ωB97M-V on a cluster": 2.0}, "spread_in_decades": 0.8}, {"celsius": 300, "log10_per_second": {"r²SCAN+rVV10": 3.5, "HSE06-D3(BJ)": 3.8, "rev-vdW-DF2": 4.1, "RPBE": null, "ωB97M-V on a cluster": 3.7}, "spread_in_decades": 0.6}, {"celsius": 400, "log10_per_second": {"r²SCAN+rVV10": 4.7, "HSE06-D3(BJ)": 5.0, "rev-vdW-DF2": 5.2, "RPBE": null, "ωB97M-V on a cluster": 5.0}, "spread_in_decades": 0.5}]}, {"of": "Backwards from the path's end over the saddle. The molecule can desorb instead, so this doesn't rank gases by how readily they react.", "rates": [{"celsius": 100, "log10_per_second": {"r²SCAN+rVV10": 4.3, "HSE06-D3(BJ)": 4.1, "rev-vdW-DF2": 5.0, "RPBE": null, "ωB97M-V on a cluster": 2.1}, "spread_in_decades": 2.9}, {"celsius": 200, "log10_per_second": {"r²SCAN+rVV10": 6.2, "HSE06-D3(BJ)": 6.1, "rev-vdW-DF2": 6.8, "RPBE": null, "ωB97M-V on a cluster": 4.5}, "spread_in_decades": 2.3}, {"celsius": 300, "log10_per_second": {"r²SCAN+rVV10": 7.5, "HSE06-D3(BJ)": 7.4, "rev-vdW-DF2": 8.0, "RPBE": null, "ωB97M-V on a cluster": 6.1}, "spread_in_decades": 1.9}, {"celsius": 400, "log10_per_second": {"r²SCAN+rVV10": 8.4, "HSE06-D3(BJ)": 8.3, "rev-vdW-DF2": 8.8, "RPBE": null, "ωB97M-V on a cluster": 7.2}, "spread_in_decades": 1.6}]}]}, "notes": ["A separate search over sites and conformers found no product of this equation alone that lies more than 0.05 eV below this path's.", "HSE06-D3(BJ)'s exact exchange is on VASP's coarser grid (PRECFOCK = Fast). "], "states": {"about": "All of these are r²SCAN+rVV10's, unless a key names another method. An atom's number is its place in the cell, and a bonded neighbour is any atom within about 1.3 times the sum of the covalent radii, which at a saddle can be a mere contact. Energies count from the surface before the step, with any arriving gas far away. An imaginary wavenumber is from DFT's curvature along a direction that the optimiser's model gave, so its size is roughly a lower limit. Stiff vibrations are the harmonic ones above 1300 cm⁻¹, of the atoms around the reacting bonds alone. A slab's gap and edges are those of the whole thin slab at its k-points, surface states and underside included, so they aren't the material's own. Those points omit Γ, so they can overstate even the slab's gap, and serve only to compare states. Where a molecule has no bound empty level, its LUMO is a state of its box. The dipole is the whole cell's, and is positive where its positive end is on top. Bader's charges are left out where their basins were doubtful, and on a slab with covalent bonds between like atoms, where their signs can mislead. Hirshfeld's are on another scale, and are usually several times smaller. ", "in_order": [{"state": "the surface before the step", "is": "a minimum", "lengths_Å": {"Si55–H79": 1.49}, "stiff_vibrations_per_cm": [2154, 2161], "bonded_neighbours_Å": {"Si55": "H79 1.49, Si47 2.35, Si42 2.36, Si54 2.41", "H79": "Si55 1.49"}, "hirshfeld_charges_e": {"Si55": 0.07, "H79": -0.07}, "gap_eV": {"r²SCAN+rVV10": 1.69, "HSE06-D3(BJ)": 2.12}, "band_edges_from_the_vacuum_eV": {"r²SCAN+rVV10": {"highest_filled": -5.25, "lowest_empty": -3.56}, "HSE06-D3(BJ)": {"highest_filled": -5.51, "lowest_empty": -3.39}}, "dipole_e_Å": 0.04}, {"state": "the arriving gas", "is": "a molecule of WC₁₂H₃₀N₄", "lengths_Å": {"W81–N111": 1.96}, "bonded_neighbours_Å": {"W81": "N86 1.77, N100 1.77, N111 1.96, N120 1.97", "N111": "C110 1.45, C112 1.45, W81 1.96"}, "hirshfeld_charges_e": {"N111": -0.21}, "homo_lumo_gap_eV": {"r²SCAN+rVV10": 4.01, "HSE06-D3(BJ)": 4.63}}, {"state": "the adsorbed complex", "is": "a minimum off the path, the lowest that was found with the gas whole, which may lie at another site", "energy_eV": -0.76, "lengths_Å": {"W81–N111": 1.96, "H116–Si42": 3.17, "H123–Si47": 3.22}, "bonded_neighbours_Å": {"Si42": "Si38 2.35, Si50 2.36, Si55 2.36, Si39 2.38", "Si47": "Si35 2.35, Si56 2.36, Si55 2.36, Si40 2.38", "W81": "N100 1.77, N86 1.77, N111 1.96, N120 1.96", "N111": "C112 1.45, C110 1.45, W81 1.96", "H116": "C112 1.10", "H123": "C119 1.10"}, "hirshfeld_charges_e": {"Si42": 0.0, "Si47": 0.0, "N111": -0.21, "H116": 0.01, "H123": 0.01}, "gap_eV": {"r²SCAN+rVV10": 1.31, "HSE06-D3(BJ)": 1.99}, "dipole_e_Å": 0.08}, {"state": "the path's start", "is": "a minimum", "energy_eV": -0.6, "lengths_Å": {"Si55–N111": 4.01, "W81–H79": 3.32, "Si55–H79": 1.49, "W81–N111": 1.97}}, {"state": "the saddle", "is": "a saddle", "energy_eV": 0.22, "lengths_Å": {"Si55–N111": 2.55, "W81–H79": 2.5, "Si55–H79": 1.51, "W81–N111": 2.05}, "angles_deg": {"H79–Si55–N111": 65, "W81–N111–Si55": 101, "Si55–H79–W81": 123, "N111–W81–H79": 61}, "bonded_neighbours_Å": {"Si55": "H79 1.51, Si42 2.38, Si54 2.41, Si47 2.43", "H79": "Si55 1.51", "W81": "N100 1.76, N86 1.77, N120 1.95, N111 2.05", "N111": "C112 1.45, C110 1.46, W81 2.05"}, "hirshfeld_charges_e": {"Si55": 0.1, "H79": -0.1, "N111": -0.19}, "gap_eV": {"r²SCAN+rVV10": 1.62, "HSE06-D3(BJ)": 2.06}, "dipole_e_Å": 0.56}, {"state": "the path's end", "is": "a minimum", "energy_eV": -0.48, "lengths_Å": {"Si55–N111": 1.82, "W81–H79": 1.79, "Si55–H79": 2.44, "W81–N111": 2.4}, "bonded_neighbours_Å": {"Si55": "N111 1.82, Si42 2.37, Si47 2.39, Si54 2.40", "H79": "W81 1.79", "W81": "N86 1.77, N100 1.78, N120 1.96, N111 2.40, H79 1.79", "N111": "C112 1.48, C110 1.48, Si55 1.82, W81 2.40"}, "hirshfeld_charges_e": {"Si55": 0.14, "H79": -0.16, "N111": -0.15}, "gap_eV": {"r²SCAN+rVV10": 1.55, "HSE06-D3(BJ)": 2.11}, "dipole_e_Å": 0.35}, {"state": "the surface after the step", "is": "a minimum", "lengths_Å": {"Si55–N111": 1.73}, "bonded_neighbours_Å": {"Si55": "N111 1.73, Si42 2.36, Si47 2.38, Si54 2.41", "N111": "C110 1.45, C112 1.45, Si55 1.73"}, "hirshfeld_charges_e": {"Si55": 0.15, "N111": -0.18}, "gap_eV": {"r²SCAN+rVV10": 1.59, "HSE06-D3(BJ)": 2.05}, "band_edges_from_the_vacuum_eV": {"r²SCAN+rVV10": {"highest_filled": -4.89, "lowest_empty": -3.3}, "HSE06-D3(BJ)": {"highest_filled": -5.17, "lowest_empty": -3.13}}, "dipole_e_Å": 0.22}, {"state": "the leaving gas", "is": "a molecule of WC₁₀H₂₅N₃", "lengths_Å": {"W81–H79": 1.72}, "stiff_vibrations_per_cm": [1971], "bonded_neighbours_Å": {"H79": "W81 1.72", "W81": "H79 1.72, N86 1.76, N100 1.76, N120 1.95"}, "hirshfeld_charges_e": {"H79": -0.17}, "homo_lumo_gap_eV": {"r²SCAN+rVV10": 4.17, "HSE06-D3(BJ)": 5.05}}]}, "structures": {"about": "Positions in Å of the reacting groups and the atoms that hold them, with the vacuum along +z. The slab is periodic in its plane, so two bonded atoms may be printed a cell apart. The minima and saddles are r²SCAN+rVV10's.", "the path's start": "Si42 6.88 9.43 13.73; Si47 9.59 12.14 13.74; Si54 10.40 8.64 14.91; Si55 8.69 10.33 14.95; H79 8.31 10.66 16.36; W81 7.97 10.77 19.66; C82 12.03 11.13 19.16; C83 10.97 11.68 20.12; C84 11.00 13.21 20.12; C85 11.21 11.15 21.54; N86 9.67 11.24 19.66; H87 11.83 11.49 18.14; H88 12.01 10.04 19.15; H89 13.03 11.47 19.45; H90 10.22 13.61 20.77; H91 11.98 13.57 20.46; H92 10.83 13.59 19.11; H93 11.15 10.06 21.55; H94 10.45 11.54 22.22; H95 12.20 11.45 21.90; C96 5.19 11.29 22.61; C97 6.72 11.31 22.53; C98 7.24 12.71 22.86; C99 7.31 10.29 23.51; N100 7.12 10.96 21.20; H101 4.77 12.00 21.91; H102 4.81 10.29 22.37; H103 4.85 11.55 23.62; H104 8.33 12.73 22.80; H105 6.84 13.44 22.15; H106 6.94 13.01 23.87; H107 6.96 9.28 23.27; H108 7.02 10.52 24.54; H109 8.40 10.29 23.45; C110 5.70 11.70 18.07; N111 7.12 11.89 18.29; C112 7.66 13.01 17.57; H113 5.49 11.46 17.02; H114 5.32 10.86 18.68; H115 5.12 12.59 18.34; H116 8.74 13.09 17.75; H117 7.18 13.96 17.87; H118 7.50 12.90 16.48; C119 6.82 7.94 19.68; N120 7.82 8.87 19.18; C121 8.77 8.22 18.31; H122 6.12 8.45 20.34; H123 7.29 7.12 20.23; H124 6.25 7.50 18.85; H125 9.57 8.91 18.04; H126 8.29 7.87 17.38; H127 9.22 7.34 18.79", "the saddle": "Si42 6.91 9.43 13.74; Si47 9.56 12.11 13.87; Si54 10.44 8.61 14.88; Si55 8.67 10.23 15.13; H79 8.34 9.59 16.46; W81 8.26 10.88 18.60; C82 12.17 9.71 18.88; C83 11.30 10.87 19.38; C84 11.96 12.21 19.05; C85 11.10 10.74 20.90; N86 10.02 10.78 18.73; H87 12.28 9.75 17.79; H88 11.72 8.75 19.14; H89 13.17 9.76 19.33; H90 11.33 13.03 19.37; H91 12.93 12.29 19.55; H92 12.12 12.30 17.97; H93 10.60 9.80 21.14; H94 10.49 11.56 21.26; H95 12.07 10.77 21.41; C96 5.88 13.46 20.65; C97 7.27 12.85 20.87; C98 8.33 13.96 20.86; C99 7.31 12.10 22.21; N100 7.53 11.92 19.81; H101 5.85 13.99 19.69; H102 5.12 12.67 20.64; H103 5.64 14.17 21.45; H104 9.33 13.53 21.01; H105 8.33 14.47 19.89; H106 8.14 14.69 21.65; H107 6.55 11.31 22.22; H108 7.10 12.78 23.04; H109 8.29 11.64 22.37; C110 6.28 11.50 16.67; N111 7.70 11.82 16.86; C112 7.97 13.25 16.79; H113 5.96 11.81 15.66; H114 6.13 10.42 16.74; H115 5.63 12.01 17.40; H116 9.00 13.45 17.06; H117 7.31 13.83 17.45; H118 7.81 13.61 15.76; C119 6.20 8.88 19.50; N120 7.50 9.10 18.90; C121 8.22 7.86 18.68; H122 5.68 9.82 19.66; H123 6.30 8.37 20.47; H124 5.58 8.24 18.85; H125 9.19 8.04 18.22; H126 7.64 7.20 18.01; H127 8.36 7.32 19.63", "the path's end": "Si42 6.88 9.42 13.74; Si47 9.57 12.13 13.77; Si54 10.42 8.63 14.96; Si55 8.68 10.28 15.01; H79 8.00 8.40 16.39; W81 7.96 8.93 18.10; C82 11.87 8.94 19.33; C83 10.54 9.53 19.84; C84 10.73 11.03 20.11; C85 10.13 8.83 21.14; N86 9.53 9.30 18.84; H87 12.16 9.43 18.40; H88 11.76 7.87 19.13; H89 12.66 9.08 20.06; H90 9.79 11.48 20.42; H91 11.46 11.17 20.91; H92 11.10 11.55 19.23; H93 9.99 7.76 20.97; H94 9.18 9.25 21.50; H95 10.89 8.97 21.91; C96 4.28 10.67 18.95; C97 5.54 10.23 19.70; C98 6.20 11.43 20.39; C99 5.15 9.19 20.76; N100 6.47 9.62 18.78; H101 4.51 11.47 18.23; H102 3.86 9.83 18.40; H103 3.52 11.04 19.64; H104 7.10 11.11 20.92; H105 6.48 12.19 19.66; H106 5.51 11.89 21.11; H107 4.64 8.34 20.30; H108 4.48 9.63 21.50; H109 6.05 8.82 21.28; C110 6.80 11.48 16.47; N111 8.12 10.84 16.65; C112 9.01 11.85 17.25; H113 6.85 12.25 15.69; H114 6.04 10.74 16.21; H115 6.50 11.95 17.41; H116 10.04 11.48 17.26; H117 8.70 12.03 18.28; H118 8.96 12.79 16.69; C119 6.49 6.38 18.80; N120 7.76 7.06 18.65; C121 8.86 6.15 18.90; H122 5.66 7.07 18.63; H123 6.40 5.95 19.81; H124 6.40 5.55 18.08; H125 9.82 6.65 18.75; H126 8.83 5.28 18.22; H127 8.81 5.76 19.92"}, "run_times": ["search for the step's paths with the learned potential PET-MAD and D3(BJ) (127 atoms): 8,006 s on 16 vCPUs (AMD EPYC).", "first guesses at the step's saddles with the learned potential PET-MAD and D3(BJ) (127 atoms): 708 s on 16 vCPUs (AMD EPYC).", "searches for saddles and their ends with a learned potential, and not DFT, 3 runs (127 atoms): 27 to 199 s each on one shared H100.", "relaxations with a learned potential, and not DFT, 2 runs (88 to 127 atoms): 15 to 18 s each on one shared H100.", "checks of the proposed structures with the learned potential PET-MAD and D3(BJ), 2 runs (127 atoms): 225 to 442 s each on 8 vCPUs (AMD EPYC).", "search for the lowest product with the learned potential PET-MAD and D3(BJ) (127 atoms): 334 s on 16 vCPUs (Intel Xeon).", "single points of a molecule or a capped cluster in HSE06-D3(BJ), ωB97M-V, r²SCAN+rVV10, in a triple-zeta basis, in PySCF, 2 runs (14 to 22 atoms): 81 to 122 s each on 8 vCPUs (AMD EPYC, Intel Xeon).", "single points of a molecule or a capped cluster in HSE06-D3(BJ), ωB97M-V, r²SCAN+rVV10, in a triple-zeta basis, in PySCF, 2 runs (39 to 47 atoms): 485 to 995 s each on 16 vCPUs (AMD EPYC).", "single points of a molecule or a capped cluster in HSE06-D3(BJ), ωB97M-V, r²SCAN+rVV10, in a triple-zeta basis, in PySCF, in which at least one calculation stopped for want of memory, 3 runs (61 atoms): 431 to 504 s each on 32 vCPUs (AMD EPYC, Intel Xeon).", "single points of a molecule or a capped cluster in HSE06-D3(BJ), ωB97M-V, r²SCAN+rVV10, in a triple-zeta basis, in PySCF, 3 runs (61 atoms): 667 to 1,074 s each on 60 vCPUs (AMD EPYC, Intel Xeon)."]}